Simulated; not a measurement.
{"formula": "LaYSc2S4", "space_group": "P2/m", "property": "orbital make-up of the electronic states", "method": {"name": "r²SCAN, with Löwdin's projections of the states", "program": "our DFT code", "known_error": "In our tests on 61 crystals, our DFT code and VASP agreed within 0.05 eV on a centre and 1 point on a share nine times in ten, but another choice of orbitals often changes a share by 10 to 60% of itself, and typically moves a centre by 0.1 eV, or by 0.3 for an early metal's d and 0.7 for a metal's p."}, "notes": ["Our DFT code projects the states on free atoms' orbitals, made orthogonal by Löwdin's method, and our own script averages over energy, so counts and shares are approximate.", "A shell's centre is the mean energy of the middle 80% of its filled states, over all its element's atoms, and its marks are the means around their 10% and 90% points. Its count includes its share of the bonds, so a formally empty shell has one too.", "Energies are from the Fermi level, and states are counted down to −12 eV, or −17 for La 5d, Y 4d, Sc 3d and S 3p. A shell may have gaps between its marks, so its centre is a mean and needn't be a level. Weight in a distant band can pull a mark far out, and the centre too.", "Densities of states are of both spins, and are converged to about 5%, except beside narrow peaks and in dips. Those at the Fermi level are averaged over about 0.1 eV, so beside a steep edge they take in its tail.", "The rest of the states lies in shells that aren't named, such as most elements' outer s, or in no orbital, as between the atoms. Most metals' empty p shells aren't projected on, so their neighbours' counts and shares take in part of that weight.", "The d shells of La, Y and Sc are wide enough to take in part of the neighbours' states, so their weight in the filled states and at the Fermi level can be too high.", "The f shell of La is empty in the free atom, so its count is mixed in from other states, and its weight in the filled states and at the Fermi level depends much on the projection."], "values": {"filled_shells": {"La 5d": {"electrons_per_atom": 2.3, "centre_eV": null, "lower_mark_eV": null, "upper_mark_eV": -0.4}, "La 4f": {"electrons_per_atom": 0.2, "centre_eV": -2.62, "lower_mark_eV": -5.7, "upper_mark_eV": -0.1}, "Y 4d": {"electrons_per_atom": 2.1, "centre_eV": null, "lower_mark_eV": null, "upper_mark_eV": -0.3}, "Sc 3d": {"electrons_per_atom": 1.9, "centre_eV": -3.44, "lower_mark_eV": null, "upper_mark_eV": -0.2}, "S 3p": {"electrons_per_atom": 4.7, "centre_eV": -5.31, "lower_mark_eV": -6.6, "upper_mark_eV": -4.3}}, "states_at_the_fermi_level_per_eV_per_atom": 0.5, "mean_states_per_eV_per_atom_in_ranges_from_the_fermi_level": {"−1.5 to 0 eV": 0.3, "−0.3 to 0 eV": 0.47, "0 to 0.3 eV": 0.58, "0 to 1.5 eV": 0.9}, "shares_at_the_fermi_level_percent": {"Sc 3d": 46, "Y 4d": 18, "La 5d": 17, "S 3p": 7, "La 4f": 5, "the rest": 8}, "states_at_the_fermi_level_per_eV_per_atom_of_its_element": {"La 5d": 0.66, "La 4f": 0.2, "Y 4d": 0.73, "Sc 3d": 0.91, "S 3p": 0.068}}, "structure": {"cell": {"a": 6.67, "b": 3.832, "c": 6.757, "beta": 109.03}, "sites": [["La", "1a", 0, 0, 0], ["Y", "1e", 0.5, 0.5, 0], ["Sc", "1f", 0, 0.5, 0.5], ["Sc", "1g", 0.5, 0, 0.5], ["S", "2m", 0.2514, 0, 0.7273], ["S", "2n", 0.2689, 0.5, 0.2797]], "relaxed_in": "r²SCAN", "starting_structure": "a calculated one from the Alexandria database"}, "ground_state": {"method": "r²SCAN", "program": "our DFT code", "energy_above_hull_meV_per_atom": 51, "magnetic_order": "none"}, "notes_on_the_results": {"notes": ["Part of La 5d lies far down, among the s bands, which pull its lower mark down to −11.5 eV, and can pull its centre too, which comes out at −4.01 eV, so neither is given as a value.", "Part of Y 4d lies far down, among the s bands, which pull its lower mark down to −11.0 eV, and can pull its centre too, which comes out at −3.83 eV, so neither is given as a value.", "Part of Sc 3d lies far down, among the s bands, which pull its lower mark down to −9.1 eV, so that isn't given as a value.", "Within 1.5 eV of the Fermi level the density of states, per eV and atom and averaged over about 0.1 eV, is highest (1.92) at the upper end of that range. Within 1.5 eV of the Fermi level it is lowest (0.14) at the lower end of that range."]}, "run_times": {"this_property": ["Our DFT code, r²SCAN single point with density of states (8 atoms, 324 k-points, 2,057-point k-mesh for the density of states): 28 s on 16 vCPUs (AMD EPYC)."]}}